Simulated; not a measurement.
{"material": "amorphous Ga₀.₈Ta₀.₂O₁.₇ on monolayer WS₂", "family": "amorphous insulators on monolayer channels", "design": {"channel": "WS2", "host": "Ga", "guest": "Ta", "share": 0.2, "nitrogen": 0}, "what": "one cell of amorphous Ga₀.₈Ta₀.₂O₁.₇", "formula": "Ga35Ta9O75", "method": "Quenched from the melt with the learned potential PET-MAD, which also gave the vibrations, and relaxed with its cell in r²SCAN (our DFT code). The gap with vibrations is from one snapshot, so its difference from the gap at rest is noisy. A gap is at Γ. It passes over one filled level for every 20 anions, and up to as many empty ones that are spread over fewer than ten atoms. The optical permittivity is from r²SCAN in VASP.", "check_against_measurements": {"summary": "This method failed its check, against 20 barriers for holes by photoemission on MoS₂ and WS₂ of one or more layers. A change of insulator was 1.31 eV off (root mean square), where 0.5 was allowed and predicting no change gives 1.28. The values were 1.0 eV off, and the worst, one each of TiO₂ and ZnO, 2.5 eV. Three changes of channel on silica were 0.95 eV off, against 0.57. Six conduction edges by internal photoemission were from 0.4 eV too low to 1.4 eV too high. These figures are from before hydrogen was tethered to the anions in the melt. The channel's gap, which the barrier for electrons subtracts, is unchecked, as are the density, the permittivity and the bonds.", "properties": {}}, "caveats": ["By our own rule, a cell is partly crystallised if its cations' strongest Bragg peak is over half a perfect crystal's. Glassy ones have 0.15 to 0.4 of it, and some lie between.", "The hybrid's gaps of these glasses can miss those of real films by about 2 eV either way. Silica's is 9.9 eV against a measured 8.9 (Afanas'ev and Stesmans, 2000)."], "quench_ps": 13.8, "partly_crystallised": false, "density_g_cm3": 5.326, "optical_permittivity_zz": 3.34, "gap_ev": {"r2scan": 3.168, "hse06": 4.342, "dielectric_dependent_pbe0": 5.59, "dielectric_dependent_pbe0_with_vibrations": 5.387}, "cations": {"Ga": {"anions_around": 4.343, "median_bond_angstrom": 1.872}, "Ta": {"anions_around": 5.222, "median_bond_angstrom": 1.925}}, "largest_force_left_ev_angstrom": 0.031, "structure_from_learned_potential": {"lattice_angstrom": [[11.786, 0.0, 0.0], [0.0, 11.786, 0.0], [0.0, 0.0, 11.786]], "sites_fractional": [["O", 0.57, 0.5024, 0.0874], ["O", 0.4677, 0.1753, 0.758], ["O", 0.6365, 0.6076, 0.843], ["O", 0.793, 0.6252, 0.6682], ["Ga", 0.3161, 0.1849, 0.7232], ["Ga", 0.3479, 0.748, 0.585], ["Ga", 0.1056, 0.3048, 0.2488], ["Ga", 0.4738, 0.3579, 0.3213], ["O", 0.7112, 0.5772, 0.4467], ["O", 0.8266, 0.0268, 0.8574], ["O", 0.2201, 0.9906, 0.077], ["Ga", 0.3391, 0.9065, 0.1549], ["Ta", 0.0004, 0.3607, 0.473], ["O", 0.9947, 0.1928, 0.1995], ["Ga", 0.6819, 0.3883, 0.1187], ["Ga", 0.7413, 0.6923, 0.9281], ["Ga", 0.7616, 0.3353, 0.6546], ["O", 0.5774, 0.6408, 0.2862], ["O", 0.4484, 0.6731, 0.9754], ["Ga", 0.4342, 0.0772, 0.343], ["O", 0.2983, 0.0539, 0.4166], ["Ga", 0.1125, 0.0506, 0.6876], ["O", 0.9985, 0.0249, 0.0366], ["Ga", 0.8884, 0.3792, 0.9142], ["O", 0.1745, 0.6088, 0.3187], ["O", 0.0775, 0.0045, 0.5342], ["Ga", 0.7629, 0.9087, 0.747], ["O", 0.0204, 0.1692, 0.7431], ["O", 0.1558, 0.2923, 0.4021], ["O", 0.0435, 0.9434, 0.7947], ["O", 0.7374, 0.41, 0.9612], ["O", 0.4069, 0.3321, 0.1745], ["O", 0.4124, 0.7666, 0.7265], ["Ga", 0.0963, 0.0669, 0.161], ["O", 0.3379, 0.3405, 0.5729], ["O", 0.4051, 0.5031, 0.7342], ["O", 0.2524, 0.8664, 0.5628], ["O", 0.3637, 0.1674, 0.982], ["O", 0.4474, 0.779, 0.4662], ["Ga", 0.5754, 0.6772, 0.4479], ["Ga", 0.276, 0.2245, 0.4754], ["Ga", 0.2755, 0.6987, 0.2473], ["O", 0.1787, 0.4006, 0.1445], ["Ta", 0.5322, 0.6551, 0.1212], ["O", 0.0904, 0.798, 0.4091], ["O", 0.9947, 0.5472, 0.4894], ["O", 0.4449, 0.4742, 0.4172], ["O", 0.4804, 0.8217, 0.1668], ["Ga", 0.6162, 0.904, 0.213], ["O", 0.2403, 0.061, 0.7966], ["Ga", 0.0877, 0.3155, 0.7494], ["Ga", 0.8673, 0.1723, 0.8], ["Ta", 0.192, 0.9279, 0.4306], ["O", 0.8628, 0.9865, 0.3932], ["O", 0.7179, 0.8343, 0.3095], ["O", 0.2193, 0.7244, 0.8765], ["O", 0.5215, 0.0336, 0.5762], ["O", 0.6195, 0.3822, 0.2794], ["Ga", 0.1397, 0.7214, 0.011], ["Ga", 0.123, 0.4442, 0.0038], ["O", 0.9511, 0.661, 0.2386], ["Ta", 0.9185, 0.5563, 0.1187], ["O", 0.9507, 0.4032, 0.0716], ["Ga", 0.5369, 0.9092, 0.4925], ["O", 0.8593, 0.6094, 0.9869], ["O", 0.3837, 0.9121, 0.9396], ["O", 0.9476, 0.2124, 0.4661], ["O", 0.4866, 0.3706, 0.9076], ["O", 0.663, 0.7184, 0.0603], ["Ga", 0.3253, 0.4574, 0.1245], ["O", 0.2791, 0.4778, 0.9723], ["O", 0.2861, 0.6076, 0.5543], ["O", 0.781, 0.5062, 0.1918], ["Ga", 0.2825, 0.0335, 0.9404], ["Ga", 0.3439, 0.1891, 0.1376], ["O", 0.3754, 0.5896, 0.1887], ["O", 0.2466, 0.3065, 0.7985], ["Ga", 0.6805, 0.5198, 0.3108], ["O", 0.8885, 0.7261, 0.456], ["O", 0.088, 0.0121, 0.3119], ["O", 0.2511, 0.7676, 0.1077], ["O", 0.8121, 0.8186, 0.8676], ["O", 0.6511, 0.8031, 0.5187], ["Ga", 0.6481, 0.5827, 0.6846], ["Ga", 0.6737, 0.0229, 0.9492], ["O", 0.8408, 0.4022, 0.5357], ["Ta", 0.7974, 0.8555, 0.449], ["Ga", 0.5933, 0.0931, 0.6972], ["Ga", 0.8433, 0.5735, 0.5349], ["Ga", 0.3463, 0.42, 0.8454], ["O", 0.5528, 0.9795, 0.3492], ["O", 0.7423, 0.2519, 0.1477], ["O", 0.6345, 0.169, 0.9361], ["Ta", 0.3695, 0.767, 0.877], ["Ga", 0.8828, 0.23, 0.1039], ["O", 0.5315, 0.5963, 0.5823], ["O", 0.8106, 0.9186, 0.6063], ["Ga", 0.6181, 0.4496, 0.8715], ["O", 0.8983, 0.2244, 0.9496], ["O", 0.001, 0.411, 0.3159], ["O", 0.4114, 0.0559, 0.1886], ["O", 0.2233, 0.1523, 0.6069], ["O", 0.8734, 0.3336, 0.763], ["Ga", 0.4953, 0.2142, 0.9093], ["Ta", 0.3902, 0.4905, 0.571], ["O", 0.0473, 0.4083, 0.8733], ["O", 0.6816, 0.9639, 0.0869], ["O", 0.6443, 0.4222, 0.7129], ["Ta", 0.9572, 0.9254, 0.9219], ["O", 0.4189, 0.2268, 0.3853], ["O", 0.0094, 0.7973, 0.9945], ["Ga", 0.9847, 0.0723, 0.4191], ["Ta", 0.0348, 0.6563, 0.3752], ["O", 0.079, 0.586, 0.0582], ["O", 0.2022, 0.1852, 0.1901], ["O", 0.6253, 0.9696, 0.7986], ["O", 0.2851, 0.8512, 0.3037], ["O", 0.7294, 0.181, 0.6915], ["O", 0.0826, 0.3741, 0.6088]]}, "structure_after_r2scan": {"lattice_angstrom": [[12.131, -0.33, 0.104], [-0.33, 12.079, -0.108], [0.104, -0.108, 11.222]], "sites_fractional": [["O", 0.5736, 0.5306, 0.0714], ["O", 0.4652, 0.1757, 0.7511], ["O", 0.633, 0.6114, 0.859], ["O", 0.7813, 0.6305, 0.6704], ["Ga", 0.3169, 0.1796, 0.7362], ["Ga", 0.3578, 0.7515, 0.5758], ["Ga", 0.1022, 0.2893, 0.2506], ["Ga", 0.4795, 0.3471, 0.3171], ["O", 0.71, 0.5763, 0.436], ["O", 0.8239, 0.0383, 0.8507], ["O", 0.2097, 0.9751, 0.0692], ["Ga", 0.3376, 0.9058, 0.1517], ["Ta", 0.9694, 0.3548, 0.4971], ["O", 0.9967, 0.1623, 0.2315], ["Ga", 0.7328, 0.3481, 0.1424], ["Ga", 0.7291, 0.7108, 0.9337], ["Ga", 0.7398, 0.3263, 0.6751], ["O", 0.5805, 0.6464, 0.2832], ["O", 0.4369, 0.6718, 0.9709], ["Ga", 0.4424, 0.0704, 0.3534], ["O", 0.3066, 0.0516, 0.4295], ["Ga", 0.1169, 0.0558, 0.6893], ["O", 0.9657, 0.0206, 0.0566], ["Ga", 0.8927, 0.3633, 0.9299], ["O", 0.1535, 0.619, 0.3084], ["O", 0.0908, 0.0097, 0.5346], ["Ga", 0.7562, 0.928, 0.7351], ["O", 0.0417, 0.1752, 0.752], ["O", 0.1517, 0.2196, 0.3838], ["O", 0.0275, 0.9578, 0.7979], ["O", 0.7435, 0.3961, 0.9841], ["O", 0.3847, 0.3332, 0.1841], ["O", 0.4178, 0.7664, 0.7261], ["Ga", 0.1023, 0.0548, 0.1562], ["O", 0.3157, 0.3617, 0.5263], ["O", 0.3976, 0.4914, 0.7271], ["O", 0.2668, 0.8633, 0.5654], ["O", 0.3701, 0.1595, 0.9776], ["O", 0.463, 0.7716, 0.4562], ["Ga", 0.5905, 0.6786, 0.4557], ["Ga", 0.2786, 0.2154, 0.4669], ["Ga", 0.269, 0.6994, 0.2461], ["O", 0.1644, 0.4105, 0.164], ["Ta", 0.5212, 0.6657, 0.1211], ["O", 0.0951, 0.7947, 0.4373], ["O", 0.9737, 0.5526, 0.4883], ["O", 0.4836, 0.4687, 0.4128], ["O", 0.4763, 0.8287, 0.1603], ["Ga", 0.623, 0.9028, 0.1891], ["O", 0.2417, 0.0503, 0.7928], ["Ga", 0.1136, 0.3177, 0.748], ["Ga", 0.9029, 0.1681, 0.8165], ["Ta", 0.1979, 0.9265, 0.437], ["O", 0.9026, 0.9887, 0.3802], ["O", 0.7277, 0.8567, 0.2921], ["O", 0.2149, 0.7308, 0.86], ["O", 0.5051, 0.0206, 0.5535], ["O", 0.6175, 0.3764, 0.2509], ["Ga", 0.1354, 0.7288, 0.0006], ["Ga", 0.1143, 0.4502, 0.0132], ["O", 0.9508, 0.6739, 0.2327], ["Ta", 0.9113, 0.5718, 0.1117], ["O", 0.9526, 0.4235, 0.0735], ["Ga", 0.5501, 0.9026, 0.4696], ["O", 0.8409, 0.6316, 0.9896], ["O", 0.3856, 0.9127, 0.9462], ["O", 0.9482, 0.204, 0.4959], ["O", 0.4837, 0.3725, 0.9221], ["O", 0.6495, 0.7514, 0.0658], ["Ga", 0.311, 0.4584, 0.1414], ["O", 0.2728, 0.4784, 0.9818], ["O", 0.3042, 0.6105, 0.5332], ["O", 0.791, 0.4959, 0.2022], ["Ga", 0.2887, 0.0258, 0.9399], ["Ga", 0.3321, 0.1876, 0.1378], ["O", 0.37, 0.5935, 0.1988], ["O", 0.2576, 0.3046, 0.8073], ["Ga", 0.6633, 0.5208, 0.2936], ["O", 0.8843, 0.7407, 0.4444], ["O", 0.1127, 0.9955, 0.3046], ["O", 0.2549, 0.7632, 0.0959], ["O", 0.8033, 0.8319, 0.8597], ["O", 0.6629, 0.8138, 0.511], ["Ga", 0.6437, 0.5722, 0.6989], ["Ga", 0.6719, 0.0451, 0.9352], ["O", 0.8234, 0.4025, 0.5531], ["Ta", 0.8123, 0.8726, 0.4329], ["Ga", 0.5759, 0.0945, 0.6718], ["Ga", 0.8285, 0.5703, 0.5349], ["Ga", 0.3535, 0.4211, 0.8588], ["O", 0.5572, 0.9809, 0.3273], ["O", 0.7706, 0.215, 0.1823], ["O", 0.6305, 0.1839, 0.9469], ["Ta", 0.3635, 0.7683, 0.879], ["Ga", 0.8868, 0.1503, 0.1194], ["O", 0.5375, 0.5977, 0.5898], ["O", 0.8194, 0.9392, 0.5952], ["Ga", 0.62, 0.4626, 0.9214], ["O", 0.9143, 0.2177, 0.9743], ["O", 0.0057, 0.38, 0.339], ["O", 0.3894, 0.0587, 0.1944], ["O", 0.224, 0.1718, 0.6149], ["O", 0.8565, 0.306, 0.7767], ["Ga", 0.4987, 0.2225, 0.907], ["Ta", 0.3936, 0.4941, 0.5583], ["O", 0.0503, 0.3956, 0.8745], ["O", 0.6973, 0.98, 0.0711], ["O", 0.6472, 0.424, 0.7476], ["Ta", 0.9398, 0.9192, 0.9231], ["O", 0.4307, 0.2197, 0.3884], ["O", 0.0133, 0.8085, 0.9887], ["Ga", 0.0179, 0.095, 0.4023], ["Ta", 0.0245, 0.6672, 0.383], ["O", 0.0692, 0.5952, 0.0411], ["O", 0.1836, 0.1915, 0.135], ["O", 0.6227, 0.9845, 0.7842], ["O", 0.2853, 0.8471, 0.3048], ["O", 0.6922, 0.1869, 0.6434], ["O", 0.0787, 0.3814, 0.6105]]}, "run_times": ["r²SCAN and HSE06 on the channel in our DFT code, 2 runs (3 to 12 atoms): 22 to 28 s each on 16 vCPUs (AMD EPYC, Intel Xeon).", "melt, quench and vibrations of the glass with PET-MAD, 6 runs (119 atoms): 1,304 to 4,100 s each on 4 vCPUs (AMD EPYC, Intel Xeon).", "r²SCAN relaxation of the glass in our DFT code, 6 runs (119 atoms): 457 to 924 s each on 16 vCPUs (AMD EPYC, Intel Xeon).", "levels of the glass in our DFT code, once with HSE06 and twice with dielectric-dependent PBE0, 6 runs (119 atoms): 410 to 1,255 s each on 16 vCPUs (AMD EPYC, Intel Xeon).", "melt and quench of the film with PET-MAD, 16 runs (136 atoms): 1,053 to 2,653 s each on 4 vCPUs (AMD EPYC, Intel Xeon).", "relaxation of the sheet on the film with PET-MAD and D3, 16 runs (172 atoms): 337 to 1,108 s each on 4 vCPUs (AMD EPYC, Intel Xeon).", "r²SCAN+rVV10 relaxation of the stack in our DFT code, 16 runs (172 atoms): 67 to 192 s each on 16 vCPUs (AMD EPYC, Intel Xeon)."]}